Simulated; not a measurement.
{"material": "Pt(111) on Ta₂O₅(110) (B-type pentoxide structure)", "family": "metal films on oxides and halides", "design": {"metal": "Pt(111)", "substrate": "Ta2O5(110)"}, "interface": "Pt(111) on Ta₂O₅(110) (B-type pentoxide structure)", "metal_structure": "fcc", "model": "A clean film on a clean face, at 0 K. It is strained to a common cell with at least six of its atoms to a layer, and never to a smaller one or a multiple of that, even where the two lattices match, so it usually meets the face at many different sites. The work of adhesion is the work to part them, or twice the metal's surface energy if that is less. The contact angle follows from it by the Young–Dupré equation.", "method": "r²SCAN+rVV10 with PAW at 450 eV, in the DFT code. The learned potential PET-MAD searched for the face's reconstruction and the film's placing, and DFT relaxed the lowest that it found, with the ceramic's lower half held and the film's outer layers rigid. There is no dipole correction. Each material's crystal and surface energy, and an insulator's band edges, were calculated once beforehand, and aren't among this design's timed runs.", "check_against_measurements": {"summary": "The work of adhesion was compared with published wetting, mostly read at second hand (Harding 1970, Ogino 1973, Li 1992, Gladkikh 2015, and others). Nearly all is of liquid drops, whose works were divided by 0.78, the median ratio of the liquids' measured tensions to the calculated surface energies. On 46 pairs, changes were 0.73 J/m² off, against 0.84 for predicting none, but changes of substrate alone were no better than predicting none, and Fe, Co and Ni on silica came out about 1 J/m² too low. So the least change is supported only for a change of metal. A single contact angle, fitted to all pairs, does better, at 0.60. Pairs that reacted in the laboratory were left out, though some are allowed here, such as Ti on MgO. The angle was not scored, and the height and the barrier are unchecked. Three pairs that were found later, on Y₂O₃ and BaTiO₃, were missed by 0.4 to 0.6 J/m², and leave those figures nearly as they are. Only 16 of the listed crystals were compared, so the rest are unchecked, as are films of Sb, Bi and compounds.", "properties": {"work of adhesion": {"bar": "missed, with an error in a change of 0.73 J/m² where at most 0.45 was allowed, and 73% of signs right where 80% were needed", "least_change_taken_as_resolved": "0.8 J/m²"}}, "failed": {"a work of adhesion's change between two substrates": "an error in a change of 0.68 J/m², against a bar of 0.45 and 0.60 for predicting no change"}}, "warnings": ["There is no Hubbard U, and no spin unless the metal is a magnet, so electrons that pass to the oxide's cations are poorly described."], "work_of_adhesion_J_per_m2": 1.15, "work_to_part_J_per_m2": 1.15, "work_to_part_before_sides_relax_J_per_m2": 1.53, "work_to_part_by_PET_MAD_J_per_m2": 0.68, "given_back_as_sides_relax_J_per_m2": {"film": 0.03, "ceramic": 0.34}, "contact_angle_degrees": 117, "metal_surface_energy_J_per_m2": 2.1, "ceramic_surface_energy_mean_of_both_faces_J_per_m2": 1.43, "first_layer_above_highest_ceramic_atom_angstrom": 2.14, "first_layer_to_nearest_ceramic_atom": {"Pt–O": {"least_angstrom": 2.1, "mean_angstrom": 2.86, "film_atoms": 16, "film_atoms_near_the_least": 4, "near_means_within_angstrom": 0.35}, "Pt–Ta": {"least_angstrom": 2.7, "mean_angstrom": 3.35, "film_atoms": 16, "film_atoms_near_the_least": 6, "near_means_within_angstrom": 0.35}}, "in_the_top_angstrom_of_a_cell_of_the_bare_face": "2 O and 1 Ta", "area_angstrom2": 110.0, "film_principal_strains": [0.0462, -0.0152], "angle_as_laid_between_film_shortest_in_plane_bond_and_face_shortest_repeat_degrees": 0.0, "k_mesh": [5, 2, 1], "electron_barrier_with_HSE06_edges_eV": 2.57, "ceramic_HSE06_gap_on_its_mesh_eV": 4.79, "barrier_range_over_the_middle_atoms_eV": 0.81, "barrier_definition": "The bulk's HSE06 conduction edge, lined up on the electrostatic potential at the slab's middle atoms, less the slab's r²SCAN+rVV10 Fermi level. The range is the span of those atoms' line-ups. That span is between single sites of a thin, relaxed slab, and isn't the mean's error. In 173 test designs the innermost atoms alone moved the mean by at most about 0.25 eV.", "bulk_HSE06_and_r2SCAN_edges_seconds_on_16_CPUs": 100, "crystals": ["Ta₂O₅ is indexed in C2/c, with a = 12.782 Å, b = 4.846 Å, c = 5.512 Å, β = 104.2°, as DFT relaxed it. It started from the Crystallography Open Database's entry 1528678, of Nb2O5, which PET-MAD relaxed first."], "structure_relaxed_by_PET_MAD": {"cell_angstrom": [[5.512, 0.0, 0.0], [0.807, 19.957, 0.0], [0.0, 0.0, 28.286]], "elements": ["O", "O", "O", "Ta", "Ta", "Ta", "O", "O", "O", "O", "O", "O", "O", "O", "O", "Ta", "Ta", "Ta", "O", "O", "O", "O", "O", "O", "Ta", "Ta", "Ta", "O", "O", "O", "O", "O", "O", "O", "O", "O", "Ta", "Ta", "Ta", "O", "O", "O", "O", "O", "O", "Ta", "Ta", "Ta", "O", "O", "O", "O", "O", "O", "O", "O", "O", "Ta", "Ta", "Ta", "O", "O", "O", "O", "O", "O", "Ta", "Ta", "Ta", "O", "O", "O", "O", "O", "O", "O", "O", "O", "Ta", "Ta", "Ta", "O", "O", "O", "Pt", "Pt", "Pt", "Pt", "Pt", "Pt", "Pt", "Pt", "Pt", "Pt", "Pt", "Pt", "Pt", "Pt", "Pt", "Pt", "Pt", "Pt", "Pt", "Pt", "Pt", "Pt", "Pt", "Pt", "Pt", "Pt", "Pt", "Pt", "Pt", "Pt", "Pt", "Pt", "Pt", "Pt", "Pt", "Pt", "Pt", "Pt", "Pt", "Pt", "Pt", "Pt", "Pt", "Pt", "Pt", "Pt", "Pt", "Pt", "Pt", "Pt", "Pt", "Pt", "Pt", "Pt", "Pt", "Pt", "Pt", "Pt", "Pt", "Pt", "Pt", "Pt", "Pt", "Pt"], "positions_angstrom": [[5.238, 4.627, 5.5], [3.67, 11.279, 5.5], [2.101, 17.931, 5.5], [0.214, 2.833, 6.097], [4.158, 9.485, 6.097], [2.589, 16.138, 6.097], [0.276, 0.993, 5.628], [4.22, 7.646, 5.628], [2.652, 14.298, 5.628], [2.724, 0.576, 6.55], [1.156, 7.229, 6.55], [5.099, 13.881, 6.55], [1.899, 3.075, 6.663], [5.842, 9.727, 6.663], [4.274, 16.38, 6.663], [5.02, 6.116, 6.748], [3.451, 12.768, 6.748], [1.883, 19.42, 6.748], [4.558, 2.713, 7.479], [2.99, 9.365, 7.479], [1.421, 16.017, 7.479], [3.505, 5.5, 7.644], [1.936, 12.152, 7.644], [5.88, 18.804, 7.644], [2.895, 1.831, 7.968], [1.326, 8.483, 7.968], [5.27, 15.136, 7.968], [0.696, 5.204, 8.106], [4.64, 11.856, 8.106], [3.071, 18.508, 8.106], [1.092, 0.964, 8.439], [5.036, 7.617, 8.439], [3.467, 14.269, 8.439], [3.882, 0.627, 9.082], [2.314, 7.279, 9.082], [0.745, 13.931, 9.082], [2.202, 5.169, 9.203], [0.634, 11.821, 9.203], [4.577, 18.474, 9.203], [2.566, 3.295, 9.241], [0.997, 9.947, 9.241], [4.941, 16.599, 9.241], [5.346, 2.972, 10.261], [3.788, 9.63, 10.24], [2.216, 16.301, 10.224], [0.123, 1.137, 10.217], [4.076, 7.813, 10.205], [2.53, 14.459, 10.204], [4.0, 5.596, 10.287], [2.426, 12.27, 10.272], [0.854, 18.923, 10.27], [1.297, 5.336, 10.961], [5.229, 11.986, 10.926], [3.647, 18.633, 10.952], [1.7, 1.133, 11.226], [5.664, 7.799, 11.22], [4.096, 14.444, 11.19], [4.963, 4.459, 11.498], [3.389, 11.136, 11.488], [1.782, 17.737, 11.476], [4.428, 0.798, 11.748], [2.891, 7.458, 11.731], [1.32, 14.152, 11.706], [3.446, 3.588, 12.286], [1.879, 10.246, 12.236], [5.71, 16.953, 12.194], [2.805, 0.175, 12.489], [1.266, 6.874, 12.48], [5.253, 13.506, 12.488], [0.629, 3.334, 12.831], [4.559, 9.976, 12.82], [2.886, 16.572, 12.836], [5.181, 5.771, 12.859], [3.599, 12.439, 12.828], [2.006, 19.044, 12.841], [2.164, 5.523, 13.827], [0.62, 12.17, 13.649], [4.48, 18.757, 13.814], [2.201, 3.551, 13.669], [0.623, 10.242, 13.623], [4.496, 16.775, 13.601], [2.516, 1.5, 13.907], [1.079, 8.231, 13.872], [5.028, 14.878, 13.822], [2.17, 0.939, 15.954], [1.508, 18.382, 16.016], [2.326, 5.883, 15.937], [0.824, 3.378, 16.085], [4.938, 0.943, 16.083], [4.264, 18.437, 15.894], [2.486, 10.864, 16.059], [1.022, 8.35, 15.962], [5.062, 5.847, 16.036], [3.628, 3.414, 16.065], [2.81, 15.877, 16.06], [1.269, 13.356, 16.138], [5.219, 10.843, 16.126], [3.777, 8.39, 16.047], [5.61, 15.886, 16.056], [3.997, 13.305, 16.148], [3.501, 1.778, 18.323], [2.849, 19.305, 18.222], [3.645, 6.725, 18.249], [2.204, 4.279, 18.313], [0.751, 1.764, 18.327], [5.594, 19.236, 18.286], [3.858, 11.731, 18.355], [2.37, 9.211, 18.287], [0.913, 6.746, 18.266], [4.966, 4.27, 18.341], [4.113, 16.831, 18.254], [2.604, 14.277, 18.321], [1.108, 11.723, 18.341], [5.144, 9.196, 18.306], [1.353, 16.777, 18.286], [5.355, 14.266, 18.335], [4.856, 2.633, 20.52], [3.377, 0.139, 20.52], [5.058, 7.622, 20.52], [3.579, 5.128, 20.52], [2.1, 2.633, 20.52], [0.621, 0.139, 20.52], [5.259, 12.612, 20.52], [3.78, 10.117, 20.52], [2.302, 7.622, 20.52], [0.823, 5.128, 20.52], [5.461, 17.601, 20.52], [3.982, 15.106, 20.52], [2.503, 12.612, 20.52], [1.024, 10.117, 20.52], [2.705, 17.601, 20.52], [1.226, 15.106, 20.52], [2.033, 0.97, 22.786], [1.36, 18.432, 22.786], [2.234, 5.959, 22.786], [0.755, 3.465, 22.786], [4.789, 0.97, 22.786], [4.117, 18.432, 22.786], [2.436, 10.949, 22.786], [0.957, 8.454, 22.786], [4.99, 5.959, 22.786], [3.512, 3.465, 22.786], [2.638, 15.938, 22.786], [1.159, 13.443, 22.786], [5.192, 10.949, 22.786], [3.713, 8.454, 22.786], [5.394, 15.938, 22.786], [3.915, 13.443, 22.786]]}, "structure_relaxed_by_DFT": {"cell_angstrom": [[5.512, 0.0, 0.0], [0.807, 19.957, 0.0], [0.0, 0.0, 28.286]], "elements": ["O", "O", "O", "Ta", "Ta", "Ta", "O", "O", "O", "O", "O", "O", "O", "O", "O", "Ta", "Ta", "Ta", "O", "O", "O", "O", "O", "O", "Ta", "Ta", "Ta", "O", "O", "O", "O", "O", "O", "O", "O", "O", "Ta", "Ta", "Ta", "O", "O", "O", "O", "O", "O", "Ta", "Ta", "Ta", "O", "O", "O", "O", "O", "O", "O", "O", "O", "Ta", "Ta", "Ta", "O", "O", "O", "O", "O", "O", "Ta", "Ta", "Ta", "O", "O", "O", "O", "O", "O", "O", "O", "O", "Ta", "Ta", "Ta", "O", "O", "O", "Pt", "Pt", "Pt", "Pt", "Pt", "Pt", "Pt", "Pt", "Pt", "Pt", "Pt", "Pt", "Pt", "Pt", "Pt", "Pt", "Pt", "Pt", "Pt", "Pt", "Pt", "Pt", "Pt", "Pt", "Pt", "Pt", "Pt", "Pt", "Pt", "Pt", "Pt", "Pt", "Pt", "Pt", "Pt", "Pt", "Pt", "Pt", "Pt", "Pt", "Pt", "Pt", "Pt", "Pt", "Pt", "Pt", "Pt", "Pt", "Pt", "Pt", "Pt", "Pt", "Pt", "Pt", "Pt", "Pt", "Pt", "Pt", "Pt", "Pt", "Pt", "Pt", "Pt", "Pt"], "positions_angstrom": [[5.238, 4.627, 5.5], [3.67, 11.279, 5.5], [2.101, 17.931, 5.5], [0.214, 2.833, 6.097], [4.158, 9.485, 6.097], [2.589, 16.138, 6.097], [0.276, 0.993, 5.628], [4.22, 7.646, 5.628], [2.652, 14.298, 5.628], [2.724, 0.576, 6.55], [1.156, 7.229, 6.55], [5.099, 13.881, 6.55], [1.899, 3.075, 6.663], [5.842, 9.727, 6.663], [4.274, 16.38, 6.663], [5.02, 6.116, 6.748], [3.451, 12.768, 6.748], [1.883, 19.42, 6.748], [4.558, 2.713, 7.479], [2.99, 9.365, 7.479], [1.421, 16.017, 7.479], [3.505, 5.5, 7.644], [1.936, 12.152, 7.644], [5.88, 18.804, 7.644], [2.895, 1.831, 7.968], [1.326, 8.483, 7.968], [5.27, 15.136, 7.968], [0.696, 5.204, 8.106], [4.64, 11.856, 8.106], [3.071, 18.508, 8.106], [1.092, 0.964, 8.439], [5.036, 7.617, 8.439], [3.467, 14.269, 8.439], [3.882, 0.627, 9.082], [2.314, 7.279, 9.082], [0.745, 13.931, 9.082], [2.202, 5.169, 9.203], [0.634, 11.821, 9.203], [4.577, 18.474, 9.203], [2.566, 3.295, 9.241], [0.997, 9.947, 9.241], [4.941, 16.599, 9.241], [5.352, 2.986, 10.24], [3.8, 9.642, 10.227], [2.218, 16.309, 10.208], [0.11, 1.149, 10.202], [4.066, 7.818, 10.195], [2.516, 14.466, 10.192], [3.997, 5.605, 10.289], [2.429, 12.275, 10.27], [0.85, 18.923, 10.268], [1.291, 5.342, 10.954], [5.232, 12.0, 10.924], [3.637, 18.628, 10.945], [1.683, 1.119, 11.216], [5.645, 7.782, 11.217], [4.083, 14.443, 11.186], [4.971, 4.469, 11.494], [3.399, 11.145, 11.484], [1.769, 17.738, 11.473], [4.408, 0.808, 11.722], [2.868, 7.48, 11.716], [1.308, 14.168, 11.694], [3.446, 3.576, 12.24], [1.887, 10.252, 12.213], [5.703, 16.949, 12.186], [2.802, 0.162, 12.472], [1.266, 6.876, 12.487], [5.246, 13.522, 12.48], [0.607, 3.328, 12.809], [4.562, 9.996, 12.808], [2.872, 16.568, 12.828], [5.166, 5.778, 12.868], [3.594, 12.45, 12.831], [1.985, 19.043, 12.839], [2.16, 5.503, 13.762], [0.624, 12.193, 13.64], [4.46, 18.752, 13.78], [2.199, 3.524, 13.617], [0.63, 10.268, 13.6], [4.479, 16.78, 13.59], [2.494, 1.496, 13.857], [1.069, 8.263, 13.844], [5.029, 14.891, 13.819], [2.186, 0.984, 15.94], [1.54, 18.389, 15.99], [2.257, 5.833, 15.893], [0.818, 3.395, 16.023], [4.957, 0.964, 16.045], [4.294, 18.459, 15.884], [2.464, 10.81, 16.009], [0.967, 8.261, 15.939], [5.004, 5.814, 15.987], [3.614, 3.425, 16.0], [2.841, 15.882, 16.003], [1.266, 13.321, 16.069], [5.202, 10.778, 16.084], [3.734, 8.334, 16.02], [5.632, 15.872, 15.988], [3.992, 13.268, 16.087], [3.507, 1.78, 18.253], [2.87, 19.274, 18.182], [3.651, 6.718, 18.211], [2.206, 4.284, 18.244], [0.765, 1.764, 18.257], [5.606, 19.229, 18.221], [3.851, 11.725, 18.277], [2.367, 9.218, 18.239], [0.92, 6.75, 18.198], [4.966, 4.268, 18.267], [4.131, 16.801, 18.202], [2.602, 14.266, 18.248], [1.102, 11.729, 18.265], [5.137, 9.186, 18.252], [1.364, 16.76, 18.22], [5.354, 14.263, 18.255], [4.852, 2.642, 20.43], [3.373, 0.147, 20.43], [5.054, 7.631, 20.43], [3.575, 5.136, 20.43], [2.096, 2.642, 20.43], [0.617, 0.147, 20.43], [5.256, 12.62, 20.43], [3.777, 10.126, 20.43], [2.298, 7.631, 20.43], [0.819, 5.136, 20.43], [5.457, 17.61, 20.43], [3.978, 15.115, 20.43], [2.499, 12.62, 20.43], [1.02, 10.126, 20.43], [2.701, 17.61, 20.43], [1.222, 15.115, 20.43], [2.029, 0.979, 22.697], [1.357, 18.441, 22.697], [2.23, 5.968, 22.697], [0.752, 3.473, 22.697], [4.785, 0.979, 22.697], [4.113, 18.441, 22.697], [2.432, 10.957, 22.697], [0.953, 8.463, 22.697], [4.987, 5.968, 22.697], [3.508, 3.473, 22.697], [2.634, 15.946, 22.697], [1.155, 13.452, 22.697], [5.188, 10.957, 22.697], [3.709, 8.463, 22.697], [5.39, 15.946, 22.697], [3.911, 13.452, 22.697]]}, "run_times": ["search of a film's placings with PET-MAD (148 atoms): 204 s on 16 vCPUs (AMD EPYC).", "r²SCAN+rVV10 relaxation of a slab, 5 runs (64 to 148 atoms): 96 to 563 s each on 16 vCPUs (AMD EPYC, Intel Xeon).", "r²SCAN+rVV10 levels of a slab (148 atoms): 315 s on 16 vCPUs (Intel Xeon)."]}